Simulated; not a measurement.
{"formula": "La3Mg3Ir2Au", "space_group": "P-62m", "property": "electric field gradients and quadrupole couplings", "method": {"name": "r²SCAN", "program": "dft", "known_error": "These runs use's own PAW data, which differ from the ground state's."}, "notes": ["The gradients are for atoms at rest. Vzz is the tensor's principal value of largest size. A coupling is the size of eQVzz/h, for the isotope's tabulated quadrupole moment Q (Stone, IAEA, INDC(NDS)-0833, 2021).", "Spin–orbit coupling is left out, which can move the gradients at and beside Ir and Au. In our tests it moved some heavy elements' by next to nothing, and Bi's in Bi₂Se₃ by over half."], "caution": "Some of these results are doubtful; see the notes after them.", "structure": {"cell": {"a": 7.617, "c": 4.151}, "sites": [["La", "3f", 0.4261, 0, 0], ["Mg", "3g", 0.7579, 0, 0.5], ["Ir", "2d", "1/3", "2/3", 0.5], ["Au", "1a", 0, 0, 0]], "relaxed_in": "r²SCAN", "starting_structure": "a calculated one from the Open Quantum Materials Database"}, "values": {"sites": {"La": {"Vzz_1e21_V_per_m2": -3.05, "asymmetry": 0.06, "isotope": "139La", "quadrupole_coupling_size_MHz": 15.2, "highest_NQR_line_MHz": 3.25}, "Mg": {"Vzz_1e21_V_per_m2": 0.43, "asymmetry": 0.96, "isotope": "25Mg", "quadrupole_coupling_size_MHz": 2.07, "highest_NQR_line_MHz": 0.552}, "Ir": {"Vzz_1e21_V_per_m2": 17.3, "asymmetry": 0.0, "isotope": "191Ir", "quadrupole_coupling_size_MHz": 341, "highest_NQR_line_MHz": 170}, "Au": {"Vzz_1e21_V_per_m2": 12.4, "asymmetry": 0.0, "Vzz_axis": "along c", "isotope": "197Au", "quadrupole_coupling_size_MHz": 164, "highest_NQR_line_MHz": 82.0}}}, "ground_state": {"method": "r²SCAN", "program": "dft", "energy_above_hull_meV_per_atom": 0, "magnetic_order": "none"}, "notes_on_the_results": {"notes": ["At Au, a coarser mesh of k-points changes the gradient by 6%.", "By Löwdin's projections in the DFT code, Au's d orbitals hold 9.72 electrons, and dxy + dx²−y² − (dxz + dyz)/2 − dz² is −0.03, with z along the axis of Vzz. These counts move charge from anions to cations, so they compare only between sites with like neighbours, and to about 0.03 electron. A positive imbalance makes Vzz more positive, but uneven p orbitals, which aren't counted, often outweigh it.", "The gradient at Au is less sure than the known error says. Those of linear gold(I) were 11 to 38% too small, and those of square-planar gold(III) up to 1.9 mm/s off, most of all where the measured one is near zero.", "The gradient at Ir is less sure than the known error says.", "At La, Mg and Ir, a coarser mesh of k-points may change the gradient by up to a quarter, or by 0.04 × 10²¹ V/m² where it is small.", "Where the asymmetry is near 1, Vzz's sign and axis say little."]}, "run_times": {"this_property": ["r²SCAN single point with electric field gradients (9 atoms, 2,420 k-points): 3.5 min on 4 vCPUs (Intel Xeon).", "r²SCAN single point with electric field gradients on a coarser k-mesh as a check (9 atoms, 1,215 k-points): 2.1 min on 4 vCPUs (Intel Xeon).", "r²SCAN single point (9 atoms, 588 k-points): 32 s on 4 vCPUs (AMD EPYC).", "Together these used 25 vCPU-minutes."]}}